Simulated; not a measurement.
{"formula": "MgNi4O8", "space_group": "R-3m", "property": "orbital make-up of the electronic states", "method": {"name": "r²SCAN+U (U = 2.4 eV on Ni), with Löwdin's projections of the states", "program": "our DFT code", "known_error": "In our tests on eleven compounds of Cr to Ni, VASP's U, which acts on other orbitals than our DFT code's, gave the d states 1 to 9 points more of the valence edge, in one made the lowest empty state another band's, and moved the d states' centre up by up to 0.4 eV and the anion's p down by up to 0.6 in the five where those were compared, while another choice of orbitals often changes a share by 10 to 60% of itself."}, "notes": ["Our DFT code projects the states on free atoms' orbitals, made orthogonal by Löwdin's method, and our own script averages over energy, so counts and shares are approximate.", "A shell's centre is the mean energy of the middle 80% of its filled states, over all its element's atoms, and its marks are the means around their 10% and 90% points. Its count includes its share of the bonds, so a formally empty shell has one too.", "What a shell has below the lowest energy that is counted, as in the 2s bands of N, O and F, is left out, so its count can be short.", "Energies are from the valence-band top, and states are counted down to −12 eV. A shell may have gaps between its marks, so its centre is a mean and needn't be a level. Weight in a distant band can pull a mark far out, and the centre too.", "The U lowers the filled states of the shell that it acts on and raises the empty ones, so these figures depend on its size.", "The shares of the highest filled and the lowest empty state are means over any states that are degenerate with them. Those within 0.3 eV can differ, since a flatter band nearby can outweigh that state.", "The rest of the states lies in shells that aren't named, such as most elements' outer s, or in no orbital, as between the atoms. Most metals' empty p shells aren't projected on, so their neighbours' counts and shares take in part of that weight.", "The remaining notes are on the crystal's structure and ground state.", "In our tests on oxides of divalent Mn or Ni, the gap in r²SCAN with a U was mostly too narrow, by up to 1.8 eV.", "r²SCAN+U can choose the wrong magnetic order, or give one to a crystal that really has none."], "structure": {"cell": {"a": 5.65, "c": 14.648}, "sites": [["Mg", "3a", 0, 0, 0], ["Ni", "3b", 0, 0, 0.5], ["Ni", "9d", 0.5, 0, 0.5], ["O", "6c", 0, 0, 0.2312], ["O", "18h", 0.154, 0.846, 0.098]], "relaxed_in": "r²SCAN+U (U = 2.4 eV on Ni)", "starting_structure": "a calculated one from the Materials Project"}, "values": {"filled_shells": {"Ni 3d": {"electrons_per_atom": 8.0, "centre_eV": -3.86, "lower_mark_eV": -6.3, "upper_mark_eV": -1.4}, "O 2p": {"electrons_per_atom": 4.9, "centre_eV": -3.61, "lower_mark_eV": -6.3, "upper_mark_eV": -1.3}}, "shares_within_0.3_eV_of_the_valence_band_top_percent": {"O 2p": 65, "Ni 3d": 33, "the rest": 2}, "shares_within_0.3_eV_of_the_conduction_band_bottom_percent": {"Ni 3d": 51, "O 2p": 45, "the rest": 4}, "shares_of_the_highest_filled_state_percent": {"O 2p": 67, "Ni 3d": 31, "the rest": 2}, "shares_of_the_lowest_empty_state_percent": {"Ni 3d": 56, "O 2p": 38, "the rest": 6}}, "ground_state": {"method": "r²SCAN+U", "program": "our DFT code", "energy_above_hull_meV_per_atom": 55, "magnetic_order": "antiferromagnetic"}, "run_times": {"this_property": ["Our DFT code, r²SCAN+U single point with density of states (26 atoms, 100 k-points, 700-point k-mesh for the density of states, spin-polarised): 2.1 min on 16 vCPUs (AMD EPYC)."]}}